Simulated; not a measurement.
{"formula": "CaRhSbO6", "space_group": "P-31c", "property": "magnetocrystalline anisotropy and orbital moments", "method": {"name": "r²SCAN with spin–orbit coupling, by second variation with a local stand-in for r²SCAN's exchange–correlation kernel in the spins' response", "program": "dft", "known_error": "On 20 ferromagnetic metals in our tests, given their measured structures and orders, it had the measured easy direction for 15 and the anisotropy constant within a factor of two for 10, but another order can reverse its sign."}, "notes": ["These values belong to the calculated collinear order, which may well not be the real one, and another order would have others.", "The finest k-mesh has 1,568 points, with 133 empty bands and a smearing of 0.1 eV.", "The remaining notes are on the crystal's structure and ground state.", "Without a U, r²SCAN can turn an insulating oxide or halide with moments into a metal.", "The magnetic orders were compared without spin–orbit coupling, which is strong on Rh, and can change which is lowest.", "r²SCAN can give a metal moments that are too large, or that the real one lacks, and can choose the wrong order."], "caution": "The crystal's structure or ground state is in some doubt; see the notes after the results.", "structure": {"cell": {"a": 5.205, "c": 10.005}, "sites": [["Ca", "2b", 0, 0, 0], ["Rh", "2c", "1/3", "2/3", 0.25], ["Sb", "2d", "2/3", "1/3", 0.25], ["O", "12i", 0.0052, 0.3676, 0.1429]], "relaxed_in": "r²SCAN", "starting_structure": "a calculated one from the Alexandria database"}, "values": {"anisotropy_constant_MJ_per_m3": null}, "ground_state": {"method": "r²SCAN", "program": "dft", "energy_above_hull_meV_per_atom": 102, "magnetic_order": "ferromagnetic", "kind_of_order_is_decided_in_this_method": false}, "notes_on_the_results": {"notes": ["None of the figures below is given as a value, since it is an oxide or a halide that comes out as a metal, which is often false and then spoils the anisotropy.", "Spin–orbit coupling is added to the collinear state by second variation. In r²SCAN the spin moments within atomic spheres are Rh 0.85; O 0.16 and 0.11 μB. The net spin moment gives μ₀M = 0.20 T.", "The easiest direction comes out as [210]. Spins along [0 1 0.58] cost 0.99 meV per magnetic atom more, and along [0 1 −0.46], the hardest, 2.61. The barrier between the first two is K = 1.36 MJ/m³, to within about 0.14 from the k-points and their smearing. The order has less symmetry than the crystal, and these directions are for one of its domains.", "Orbital moments within atomic spheres, in second variation, with the spins along [210] and then along [0 1 0.58], and positive where parallel to the atom's spin: Rh 0.103 and 0.081; O 0.006 and 0.005 μB.", "The remaining notes are on the crystal's structure and ground state.", "The magnetic order is undecided, since the lowest states are too close to rank with confidence.", "A distortion to a lower symmetry strains the crystal by up to 0.5% and shifts atoms by up to 0.02 Å, which is averaged out in the structure that is given."]}, "run_times": {"this_property": ["r²SCAN single point with force-theorem magnetic anisotropy, 2 runs (18 atoms, 196 k-points, spin-polarised): 79 s and 3.6 min (1,568-point k-mesh for the non-self-consistent bands) on 16 vCPUs (AMD EPYC).", "pymatgen, Ewald sums of magnetic dipoles: 1 s on 4 vCPUs (AMD EPYC).", "Together these used 80 vCPU-minutes."]}}